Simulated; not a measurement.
{"formula": "Ga3PTe3", "space_group": "Cm", "property": "relaxed structure and formation energy", "method": {"name": "r²SCAN+rVV10", "program": "dft", "known_error": "On compounds with a large volume per atom in our tests, it missed measured formation enthalpies by 0.06 eV per atom and volumes by 1.7% on average. Its competing phases and elements may have used any of our builds. Put on one zero, their energies agreed within 0.13 meV per atom in nine of ten, but about one magnetic run in fifty ended in another state."}, "notes": ["A learned potential took the relaxation's first steps, and DFT finished it. No distortion of lower symmetry was looked for, except any that an order of spins or orbitals brings, so the crystal may be unstable against one.", "The hull is built from a list of measured and predicted phases of these elements, in the same method. Most of those were relaxed by a learned potential and then loosely by DFT, which in a few left the potential's cell as it was.", "A label such as Ga1 counts that element's sites, in the structure's order."], "caution": "Some of these results are doubtful; see the notes after them.", "values": {"formation_energy_eV_per_atom": -0.377, "energy_above_hull_meV_per_atom": 43, "cohesive_energy_eV_per_atom": 3.26, "band_gap_eV": 0.05, "gap_is_direct": true, "least_direct_gap_eV": 0.05, "density_g_per_cm3": 5.4, "volume_Å3_per_atom": 27.34, "magnetic_order": "none", "formation_energy_with_spin_orbit_eV_per_atom": -0.372, "band_gap_with_spin_orbit_eV": 0.0, "states_at_fermi_level_with_spin_orbit_per_eV_per_atom": 0.005, "dimensions_of_bonding": 3, "is_polar": true, "nearest_neighbours_Å": {"Ga–P": 2.38, "Ga–Te": 2.53}, "neighbours": {"Ga1 and Ga2": "1 P at 2.38 to 2.40 Å and 3 Te at 2.53 to 2.65 Å [GaPTe₃ tetrahedron, angles 100 to 119°]", "Ga3": "2 P at 2.43 Å and 2 Te at 2.55 and 2.72 Å [GaP₂Te₂ tetrahedron, angles 104 to 115°]", "P": "4 Ga (1 at 2.38, 1 at 2.40 and 2 at 2.43 Å)", "Te1": "2 Ga at 2.53 and 2.55 Å (102° apart)", "Te2": "3 Ga (2 at 2.65 and 1 at 2.72 Å)", "Te3": "3 Ga (1 at 2.62 and 2 at 2.65 Å)"}, "shortest_distances_of_other_pairs_Å": {"Ga–Ga": 3.81}, "lowest_mixture_of_other_formulas": [{"formula": "Ga2Te3", "space_group": "Cc", "share_of_atoms": 0.714, "formation_energy_eV_per_atom": -0.382, "structure_is_from": "the Materials Project"}, {"formula": "GaP", "space_group": "F-43m", "share_of_atoms": 0.286, "formation_energy_eV_per_atom": -0.515, "structure_is_from": "the Materials Project"}], "energy_above_that_mixture_meV_per_atom": 43}, "structure": {"cell": {"a": 13.499, "b": 4.046, "c": 7.1, "beta": 99.13}, "sites": [["Ga", "2a", 0, 0, 0], ["Ga", "2a", 0.2455, 0, 0.7589], ["Ga", "2a", 0.4991, 0, 0.5454], ["P", "2a", 0.0657, 0, 0.7087], ["Te", "2a", 0.3092, 0, 0.4418], ["Te", "2a", 0.5778, 0, 0.2153], ["Te", "2a", 0.8051, 0, 0.9905]], "relaxed_in": "r²SCAN+rVV10", "before_relaxation": {"source": "a calculated one, made by putting other elements into a structure from the Materials Project or the Crystallography Open Database and relaxing it with the learned potential PET-OMat", "space_group": "Cm", "cell": {"a": 13.719, "b": 4.103, "c": 7.22, "beta": 98.86}, "sites": [["Ga", "2a", 0, 0, 0], ["Ga", "2a", 0.2452, 0, 0.764], ["Ga", "2a", 0.5005, 0, 0.547], ["P", "2a", 0.0658, 0, 0.7099], ["Te", "2a", 0.3104, 0, 0.4476], ["Te", "2a", 0.5778, 0, 0.2149], ["Te", "2a", 0.8053, 0, 0.995]]}}, "notes_on_the_results": {"notes": ["The values with spin–orbit coupling rest on a further run, with no atom moved. All the others leave it out. The states at the Fermi level that it has with the coupling are averaged over about 0.1 eV, and the mesh of k-points doesn't resolve so few.", "With a gap as narrow as this crystal's, r²SCAN+rVV10 can put the wrong valley lowest, as it does in Ge.", "Through its 1 P and 3 Te, Ga1 shares corners with 9 Ga (Ga–P/Te–Ga 100 to 112°). Through its 1 P and 3 Te, Ga2 shares corners with 8 Ga (Ga–Te/P–Ga 100 to 112°). Through its 2 P and 2 Te, Ga3 shares corners with 9 Ga (Ga–P/Te–Ga 102 to 113°).", "The formation energy is relative to α-Ga, black P (measured enthalpies usually start from red P or else from white P, which lies higher) and trigonal Te.", "Another structure of this formula, one built by analogy in space group Pmn2_1, lies 9 meV per atom below the crystal. That structure has a formation energy of −0.386 eV per atom and 27.5 Å³ per atom, and is listed with 14 atoms in its primitive cell. On its own mesh of k-points, that structure's gap is 0.2 eV in r²SCAN+rVV10 (a full calculation, which looks between those k-points, may find it up to 1 eV narrower, or closed).", "No moments survive from a start with parallel spins.", "The band gap is direct, at Γ.", "With spin–orbit coupling any gap is at most 0.05 eV.", "In r²SCAN+rVV10, a gap as narrow as this crystal's is often half the real one, or less."]}, "run_times": {"relaxation_and_ground_state": ["The learned potential PET-MAD, first guess at the structure, which DFT may not use (7 atoms): 14 s on 4 vCPUs (Intel Xeon).", "r²SCAN+rVV10 single point, 5 runs (7 atoms): from 8 s (200 k-points, light settings) to 33 s (432 k-points) on 4 vCPUs, summing to 82 s.", "r²SCAN+rVV10 relaxation (7 atoms, 192 k-points, 7 steps): 54 s on 4 vCPUs (Intel Xeon 6975P-C).", "r²SCAN+rVV10 single point with band energies, 3 runs (7 atoms, 240 k-points): from 24 s (bands at 16 k-points) to 46 s (bands at 282 k-points) on 4 vCPUs, summing to 95 s.", "r²SCAN+rVV10+SOC single point with band energies (7 atoms, 128 k-points, bands at 10 k-points): 12 s on 16 vCPUs (AMD EPYC).", "r²SCAN+rVV10+SOC single point with density of states (7 atoms, 96 k-points, 768-point k-mesh for the density of states): 1.8 min on 16 vCPUs (AMD EPYC).", "Together these used 48 vCPU-minutes."]}}